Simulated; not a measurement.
{"formula": "AgGaSeS", "space_group": "Cc", "property": "electric field gradients and quadrupole couplings", "method": {"name": "r²SCAN", "program": "dft", "known_error": "In our tests on 74 crystals, 83 quadrupole couplings of various elements lay typically 10% from the measured ones, and within 25% four times in five, though small ones can be far off."}, "notes": ["The gradients are for atoms at rest. Vzz is the tensor's principal value of largest size. A coupling is the size of eQVzz/h, for the isotope's tabulated quadrupole moment Q (Stone, IAEA, INDC(NDS)-0833, 2021).", "The remaining notes are on the crystal's structure and ground state.", "r²SCAN puts Cu's and Ag's filled d levels too high, so such a compound's gap is typically 0.6 to 1.1 eV too narrow, and can close."], "caution": "Some of these results are doubtful; see the notes after them.", "structure": {"cell": {"a": 8.315, "b": 8.338, "c": 6.71, "beta": 127.41}, "sites": [["Ag", "4a", 0, 0.1449, 0], ["Ga", "4a", 0.0147, 0.3787, 0.5024], ["Se", "4a", 0.1504, 0.1361, 0.746], ["S", "4a", 0.1206, 0.3995, 0.2571]], "relaxed_in": "r²SCAN", "starting_structure": "a calculated one from the Materials Project"}, "values": {"sites": {"Ag": {"Vzz_1e21_V_per_m2": 6.07, "asymmetry": 0.15}, "Ga": {"Vzz_1e21_V_per_m2": -0.25, "asymmetry": 0.99, "isotope": "69Ga", "quadrupole_coupling_size_MHz": 1.04, "highest_NQR_line_MHz": 0.599}, "Se": {"Vzz_1e21_V_per_m2": -19.4, "asymmetry": 0.77}, "S": {"Vzz_1e21_V_per_m2": -7.98, "asymmetry": 0.89, "isotope": "33S", "quadrupole_coupling_size_MHz": 13.4, "highest_NQR_line_MHz": 7.52}}}, "ground_state": {"method": "r²SCAN", "program": "dft", "energy_above_hull_meV_per_atom": 3, "magnetic_order": "none"}, "notes_on_the_results": {"notes": ["By Löwdin's projections, Ga's p orbital along the axis of Vzz holds 0.56 electrons, and the two across it 0.57 each on average. These counts move charge from anions to cations, so they compare only between sites with like neighbours, and to about 0.03 electron. In our tests an imbalance of under 0.2 electron followed the gradient poorly.", "Where the asymmetry is near 1, Vzz's sign and axis say little."]}, "run_times": {"this_property": ["r²SCAN single point with electric field gradients (8 atoms, 200 k-points): 16 s on 4 vCPUs (AMD EPYC).", "r²SCAN single point (8 atoms, 200 k-points): 26 s on 4 vCPUs (AMD EPYC).", "Together these used 2.8 vCPU-minutes."]}}